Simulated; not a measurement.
{"formula": "MnAgZn3", "space_group": "Cmcm", "property": "electric field gradients and quadrupole couplings", "method": {"name": "r²SCAN", "program": "dft", "known_error": "In our tests on 74 crystals, none a known magnet or with a U, 83 quadrupole couplings lay typically 10% from the measured ones, but small ones can be far off, and in four salts with nearly degenerate d orbitals Fe's Mössbauer splittings were mostly 1.6 to 3 times too large."}, "notes": ["The gradients are for atoms at rest. Vzz is the tensor's principal value of largest size. A coupling is the size of eQVzz/h, for the isotope's tabulated quadrupole moment Q (Stone, IAEA, INDC(NDS)-0833, 2021). A site's number counts its element's sites in the structure's order.", "The gradients are those of the magnetic state, whose order, uneven filling of the orbitals or slight distortion can give a site a gradient or an asymmetry that the structure's symmetry forbids. Where it makes a site's atoms differ, the largest is given. An NQR line leaves out the hyperfine field of that order, which would split it.", "The remaining notes are on the crystal's structure and ground state.", "r²SCAN can give a metal moments that are too large, or that the real one lacks, and can choose the wrong order."], "caution": "Some of these results are doubtful; see the notes after them.", "structure": {"cell": {"a": 2.801, "b": 24.95, "c": 4.252}, "sites": [["Mn", "4c", 0, 0.0742, 0.25], ["Ag", "4c", 0, 0.7818, 0.25], ["Zn", "4c", 0, 0.3788, 0.25], ["Zn", "4c", 0, 0.4763, 0.25], ["Zn", "4c", 0, 0.6738, 0.25]], "relaxed_in": "r²SCAN", "starting_structure": "a calculated one from the Alexandria database"}, "values": {"sites": {"Mn": {"Vzz_1e21_V_per_m2": -3.16, "asymmetry": 0.27, "Vzz_axis": "along a (towards a neighbouring Mn)", "isotope": "55Mn", "quadrupole_coupling_size_MHz": 25.2, "highest_NQR_line_MHz": 7.45}, "Ag": {"Vzz_1e21_V_per_m2": -3.72, "asymmetry": 0.0}, "Zn1": {"Vzz_1e21_V_per_m2": 3.77, "asymmetry": 0.55, "isotope": "67Zn", "quadrupole_coupling_size_MHz": 11.1, "highest_NQR_line_MHz": 3.17}, "Zn2": {"Vzz_1e21_V_per_m2": 5.07, "asymmetry": 0.12, "isotope": "67Zn", "quadrupole_coupling_size_MHz": 15.0, "highest_NQR_line_MHz": 4.48}, "Zn3": {"Vzz_1e21_V_per_m2": 4.43, "asymmetry": 0.12, "isotope": "67Zn", "quadrupole_coupling_size_MHz": 13.1, "highest_NQR_line_MHz": 3.91}}}, "ground_state": {"method": "r²SCAN", "program": "dft", "energy_above_hull_meV_per_atom": 7, "magnetic_order": "antiferromagnetic"}, "notes_on_the_results": {"notes": ["By Löwdin's projections, Mn's d orbitals hold 5.72 electrons, and dxy + dx²−y² − (dxz + dyz)/2 − dz² is −0.08, with z along the axis of Vzz. These counts move charge from anions to cations, so they compare only between sites with like neighbours, and to about 0.03 electron. A positive imbalance makes Vzz more positive, but uneven p orbitals, which aren't counted, often outweigh it.", "At Ag, Zn1, Zn2 and Zn3, a coarser mesh of k-points may change the gradient by up to a quarter, or by 0.04 × 10²¹ V/m² where it is small."]}, "run_times": {"this_property": ["r²SCAN single point with electric field gradients, 2 runs (20 atoms, spin-polarised): 41 s (360 k-points) and 2.0 min (660 k-points) on 16 vCPUs (AMD EPYC).", "r²SCAN single point (20 atoms, 360 k-points, spin-polarised): 63 s on 16 vCPUs (AMD EPYC).", "Together these used 59 vCPU-minutes."]}}